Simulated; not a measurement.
{"formula": "HfO2", "space_group": "Pca2_1", "property": "point defect", "of": {"defect": "Zr on Hf's site"}, "method": {"name": "r²SCAN supercell at one k-point, searched from several starting structures in PBEsol, relaxed in VASP, given its energies by single points in our DFT code, corrected for its size, and set against HSE06's band edges, with VASP's changes of energy in a larger supercell of 192 atoms", "program": "VASP 6.6.1 for the supercells' structures, with our DFT code for their energies, our DFT code for the band edges and the permittivity, and pydefect 0.10.1 for the correction", "known_error": "This sort of defect wasn't checked systematically, but donors' levels deeper than 0.1 eV were 0.4 eV from measured ones on average, and anion vacancies' 0.6 eV; formation energies were 0.5 eV off for Schottky and Frenkel pairs, nearly all in halides, and a like calculation of neutral oxygen vacancies was 0.8 eV off; those tests had no larger supercell. All those tests but the oxygen vacancies' had VASP's energies for the supercells, and not our DFT code's. The cells weren't relaxed again in our DFT code, which would usually change the energies only slightly. A capture's relaxation and emission peak are more sensitive to that."}, "notes": ["Charges from +2 to −4 were calculated, in a supercell of 96 atoms whose images lie 10.5 Å apart. There, at one mean-value k-point, away from Γ, VASP relaxed 65 defect structures with PBEsol, and then, with r²SCAN, the best at each charge that the defect held. A relaxation stops, often at its first step in the second functional, once it is predicted to gain under 4 meV more in the first or 8 meV in the second, and that gain is counted. One that runs out of steps may have up to 50 meV left. The size correction (after Kumagai and Oba) uses a static permittivity of 19 to 24 by axis.", "Where Zr has a partly filled d or f shell, its levels are less sure, since r²SCAN misplaces such a shell.", "The remaining notes are on the crystal's structure and ground state.", "The gap in r²SCAN is typically 20 to 30% too narrow, by our tests."], "caution": "Some of these results are doubtful; see the notes after them.", "values": {"host_band_gap_eV": 6.08, "stable_charges": [0, -4], "further_charges_may_be_stable": true, "transition_levels": [{"charges": "0/-4", "above_valence_band_eV": 5.47, "below_conduction_band_eV": 0.61}], "formation_energy_with_fermi_level_at_valence_band_top_eV": {"0": 0.06, "-1": 5.58, "-2": 11.11, "-3": 16.57, "-4": 21.96}, "formation_energy_with_fermi_level_in_mid_gap_eV": 0.06, "growth_for_these_energies": {"favours_the_defect": "most", "chemical_potentials_from_elements_at_0_K_eV": {"Zr": -0.4, "Hf": -0.51}, "in_equilibrium_with": ["solid ZrO₂ from the Materials Project"]}, "capture_of_a_carrier": {"charge_before": -4, "captures": "hole", "zero_phonon_line_eV": 5.39, "relaxation_energy_eV": 0.82, "mean_phonon_energy_meV": 49, "huang_rhys_factor": 16.6, "classical_barrier_to_nonradiative_capture_eV": 6.38, "emission_peak_if_radiative_eV": 4.57, "emission_width_at_300_K_eV": 0.55}}, "structure": {"cell": {"a": 5.247, "b": 5.031, "c": 5.06}, "sites": [["Hf", "4a", 0.0325, 0.233, 0], ["O", "4a", 0.133, 0.43, 0.3602], ["O", "4a", 0.2321, 0.9611, 0.7499]], "relaxed_in": "r²SCAN", "starting_structure": "a calculated one from the Materials Project"}, "ground_state": {"method": "r²SCAN", "program": "our DFT code", "energy_above_hull_meV_per_atom": 20, "magnetic_order": "none"}, "notes_on_the_results": {"notes": ["Aligned by the mean electrostatic potential, HSE06's valence-band top lies 0.71 eV below r²SCAN's, and its conduction-band bottom 0.47 eV above r²SCAN's, whose gap is 4.90 eV with the supercell's settings. These values leave out spin–orbit coupling, which narrows the ground state's gap by 0.05 eV. Unless it is said below, a deep level stays put while those edges move, so its depth changes by that edge's shift.", "The formation energies and levels are from single points in our DFT code with r²SCAN, at the same k-point, on the structures that VASP relaxed: the perfect cell's and the defect's at charges of +2, 0, −1, −2, −3 and −4, and also as the trapped hole distorts it. The elements' energies are our DFT code's too, as the chemical potentials are. The structures, the spins, the orbitals that decide which states count, the changes in the larger supercell and the relaxation that follows a capture are VASP's. So are r²SCAN's own gap and band edges above, and the energy by which the perfect crystal traps a carrier, which therefore compares only roughly with the energies here.", "With r²SCAN, VASP also relaxed the states that are stable or nearly so in a larger supercell, of 192 atoms whose images lie 14.3 Å apart, and corrected them likewise. That changed their energies by +0.02 eV at +2, +0.03 eV at +1 with the hole trapped, 0.00 eV at 0, 0.00 eV at −1, +0.04 eV at −2, +0.03 eV at −3 and +0.01 eV at −4. The results include those changes, while the structures, the relaxation that follows a capture and any other state's energy are the first cell's. Counting from the valence-band top, the first cell alone gave (+2/+1) unsettled at 0.35 eV; (+1/0) at 0.56 eV; (0/−4) at 5.47 eV. Not all of that is settled.", "The charges' crossing (+2/0) lies 0.44 eV above the valence-band top. The level (0/−4) takes more than one electron at once, but there the charge −1 lies 0.05 eV higher, −2 lies 0.10 eV higher and −3 lies 0.09 eV higher, so near that a negative U isn't shown.", "At a charge of 0, it has 7 O at 2.04 to 2.27 Å, where Hf had 7 O at 2.03 to 2.24 Å. At a charge of +2, it has 7 O at 2.00 to 2.30 Å, where Hf had 7 O at 2.03 to 2.24 Å, and lies 0.3 Å off the site, and one O atom has moved 0.9 Å off its site. At a charge of −4, it has 6 O at 2.09 to 2.49 Å, where Hf had 7 O at 2.03 to 2.24 Å (of which 1 O is now 2.69 Å away), and lies 0.5 Å off the site, and 2 O atoms have moved 0.7 to 0.8 Å off their sites. At a charge of +1 the defect has the localised hole. 66% of its orbital is on one O, with 15% in all on two more O nearby. The first O's 2 bonds to Hf, of 2.03 to 2.13 Å, lengthen by 0.10 Å, and its bond to Zr, of 2.15 Å, lengthens by 0.15 Å.", "At a charge of −2 it or the atoms near it can rearrange, but the best such structure that was found misses being stable by 0.10 eV where it comes nearest: it has 7 O at 2.10 to 2.53 Å, where Hf had 7 O at 2.03 to 2.24 Å, and lies 0.3 Å off the site.", "At a charge of −4 the defect can capture a hole from the valence-band top, which frees 5.39 eV. The atoms then move, by 4.5 amu^½ Å in mass-weighted distance, and give 0.82 eV to phonons, so the emission peaks at 4.57 eV. Of that relaxation, 0.24 eV is the correction for the cell's size, mostly for the ions' polarisation beyond it. The motion and its forces are only those within the cell. By the forces that set off that motion, the phonons' mean energy is 49 meV, and so the Huang–Rhys factor is 17. That makes the band 0.47 eV wide at half its height in the cold, and 0.55 eV at 300 K. The two states' parabolas cross 6.4 eV up, which is the classical barrier to capture without light. Any error in HSE06's gap passes into these energies. This capture is at the level (−3/−4), 5.39 eV above the valence-band top and 0.70 eV below the conduction-band bottom. That isn't among the levels above, since the state at a charge of −3 misses being stable by 0.09 eV where it comes nearest. In that state, with one unpaired electron and 73% of the atoms' spin on one Zr and one Hf, it has 7 O at 2.11 to 2.55 Å, where Hf had 7 O at 2.03 to 2.24 Å, and lies 0.4 Å off the site, and one O atom has moved 0.7 Å off its site. Stiff modes rule the phonons' mean energy, so the Huang–Rhys factor is a lower bound. The hole is taken from its band's edge, though by this method it first traps itself in this crystal, by 0.57 eV, which would lower the zero-phonon line by as much. In our tests in GaN, this method's emission peaks were 0.15 to 0.9 eV too low.", "A hole traps itself beside it by 0.53 eV, and in the perfect crystal by 0.57 eV, both by VASP, so the defect hardly binds it, and the energy and levels at a charge of +1 aren't counted. Whether a charge more positive than 0 is stable isn't known, since that turns on an energy that this method can't give.", "These numbers aren't settled, and are only for information. With the Fermi level at the valence-band top, the formation energy came out at −0.82 eV at a charge of +2 and −0.46 eV at +1. A localised carrier's energy is from an orbital of the distorted cell without it, and moves with its band edge from r²SCAN to HSE06. Counted from the valence-band top, the runs put the level (+2/+1) at 0.36 eV and the level (+1/0) at 0.53 eV.", "O₂ is taken as no richer than at 1000 K and 1 bar, and all else is at 0 K. With the Fermi level less than 0.59 eV below the conduction-band bottom its energy is below zero, so it would form until it had pushed the Fermi level back.", "By this method, but for the move of the conduction-band bottom to HSE06's, the last electron at a charge of −4 is bound hardly more deeply, if at all, than one that traps itself in the perfect crystal, which gains 0.36 eV with its self-interaction avoided. So it may belong or pass to the host, and that charge may not be stable. An electron that might trap itself beside it wasn't sought. This Zr has no valence electron left to give once the defect's charge is 0, so at +2 the further holes are on the host's atoms, some of which may have formed a new bond. Only the nearest neighbours are listed, so longer bonds may be left out. HSE06 often makes so wide a gap too narrow, by a few tenths of an eV or, in the widest, by over 2 eV, so levels may lie further from one edge or both than is given, and one just inside the true gap may be missed. The edges' error also passes into the formation energies of charged states, and of those with a shallow or localised carrier.", "The remaining notes are on the crystal's structure and ground state.", "The crystal lies 20 meV per atom above another structure of this formula, a measured one (COD 1528988) in space group P2_1/c."]}, "run_times": {"this_property": ["Our DFT code, r²SCAN single point, 9 runs: from 13 s (12 atoms, 96 k-points) to 2.4 min (96 atoms, 1 k-point, spin-polarised, charged cell) on 4 vCPUs, summing to 12 min.", "Our DFT code, HSE06 single point with band energies (12 atoms, 36 k-points, bands at 10 k-points): 60 s on 16 vCPUs (AMD EPYC).", "Our DFT code, r²SCAN single point with band energies, 2 runs (12 atoms, 128 k-points): 17 s (bands at 4 k-points) and 42 s (bands at 18 k-points) on 4 vCPUs.", "Our DFT code, r²SCAN DFPT Γ-point phonons, permittivity and Born charges with their ground state (12 atoms, 96 k-points, further k-points of its own for the field's response): 32 s on 16 vCPUs (AMD EPYC).", "pydefect, finite-size charge corrections, 83 runs: 2 to 4 s each on 4 vCPUs, summing to 3.2 min.", "Its runs, timed or not, include those on the perfect crystal, and any on an element, but not those behind its hull of competing phases."]}}